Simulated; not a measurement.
{"formula": "C2H4Cl2Pt", "space_group": "P-1", "property": "refractive index and optical absorption", "method": {"name": "r²SCAN+rVV10 by independent particles, moved to HSE06's gap, without excitons, local fields, phonons or spin–orbit coupling", "program": "dft", "known_error": "In our tests on three crystals of molecules or rare-gas atoms the refractive index was 6 to 9% too high, partly because their relaxed cells are denser than the measured ones."}, "notes": ["If p, d or f levels of Pt form a band edge, spin–orbit coupling mixes them, which can brighten a weak or forbidden transition, though not one that parity forbids, and can shrink the spread between polarisations.", "If this gap lies between the filled and the empty d levels of Pt, excitations within that shell can absorb light far below it.", "The onsets rest on HSE06's gap, which is too narrow in such crystals, and leave out excitons, which lower a real edge and so take back much of that error, or reverse it. In our two tests, that gap lay 0.3 and 0.4 eV above the measured edge of absorption.", "Coordinates of k are in the reciprocal axes of the conventional cell.", "The remaining notes are on the crystal's structure and ground state.", "In a crystal of molecules, the gap in r²SCAN+rVV10 was typically 35 to 45% narrower than by G₀W₀ in our tests.", "With spin–orbit coupling a gap in r²SCAN+rVV10 is usually too narrow, so it needn't be nearer the real one than the gap without."], "caution": "Some of these results are doubtful; see the notes after them.", "structure": {"cell": {"a": 6.543, "b": 10.032, "c": 11.933, "alpha": 87.57, "beta": 74.97, "gamma": 72.42}, "sites": [["Pt", "2i", 0.0029, 0.1726, 0.4887], ["Pt", "2i", 0.2607, 0.0486, 0.1592], ["Pt", "2i", 0.3213, 0.6981, 0.1895], ["C", "2i", -0.0138, 0.2326, 0.188], ["C", "2i", 0.0552, 0.1925, 0.0698], ["C", "2i", 0.1946, 0.2821, 0.5414], ["C", "2i", 0.2577, 0.265, 0.4201], ["C", "2i", 0.3949, 0.4751, 0.8763], ["C", "2i", 0.4501, 0.4721, 0.7546], ["H", "2i", 0.0328, 0.8633, 0.9665], ["H", "2i", 0.0339, 0.316, 0.2188], ["H", "2i", 0.0841, 0.3808, 0.583], ["H", "2i", 0.1564, 0.7913, 0.7557], ["H", "2i", 0.1573, 0.2439, 0.0083], ["H", "2i", 0.1953, 0.3508, 0.3674], ["H", "2i", 0.2619, 0.4359, 0.9251], ["H", "2i", 0.2928, 0.2137, 0.5937], ["H", "2i", 0.3618, 0.4303, 0.7067], ["H", "2i", 0.4056, 0.1837, 0.3757], ["H", "2i", 0.4407, 0.5473, 0.9229], ["H", "2i", 0.4604, 0.4595, 0.2929], ["Cl", "2i", 0.0256, 0.9085, 0.1999], ["Cl", "2i", 0.0994, 0.5664, 0.1761], ["Cl", "2i", 0.2537, 0.9543, 0.5038], ["Cl", "2i", 0.2585, 0.6236, 0.5245], ["Cl", "2i", 0.47, 0.1531, 0.7988], ["Cl", "2i", 0.4911, 0.8272, 0.8823]], "relaxed_in": "r²SCAN+rVV10", "starting_structure": "a measured one from the Crystallography Open Database"}, "values": {"refractive_index_at_long_wavelengths": 1.94, "electronic_permittivity": 3.75, "refractive_index_at_589_nm": 1.99, "refractive_index_at_589_nm_by_polarisation": {"nearly perpendicular to the ab plane": 1.8, "at 8° from a": 2.05, "at 11° from b": 2.11}, "birefringence_at_long_wavelengths": 0.278, "birefringence_at_589_nm": 0.309, "abbe_number": 25, "onset_of_direct_absorption_at_1_per_μm_eV": 3.89, "onset_above_band_gap_eV": 0.23, "onset_of_direct_absorption_at_10_per_μm_eV": 4.8, "direct_absorption_at_589_nm_per_μm": 0, "efficiency_of_an_ideal_solar_cell_0.5_μm_thick_by_direct_absorption_percent": 0.2}, "ground_state": {"method": "r²SCAN+rVV10", "program": "dft", "energy_above_hull_meV_per_atom": 76, "magnetic_order": "none"}, "notes_on_the_results": {"notes": ["Every transition is moved up by 1.20 eV, which makes the least direct gap 3.70 eV, as in HSE06. The band gap in HSE06 is 3.66 eV, and without phonons nothing is absorbed between the two.", "The transition across r²SCAN+rVV10's least direct gap, at the zone-boundary point k = (0.5, 0, 0), is forbidden or nearly so: its Kane energy 2|p|²/m is under 0.01 eV. The first transition at that point whose mean Kane energy is 1 eV or more lies 2.00 eV higher.", "Some polarisation reaches 1 per μm at 3.85 eV, and at 4.04 eV all of them do, a spread of 0.18 eV.", "Up to 11 eV, the mean ε₂, smoothed, has peaks of 5.1 at 6.1 eV and 4.7 at 7.2 eV.", "Spin–orbit coupling, which is left out, narrows the least direct gap by 0.10 eV, and may move the onsets by as much.", "The remaining notes are on the crystal's structure and ground state.", "Its volume ends 5% smaller than in the measured structure from which it began. The calculation leaves out thermal and zero-point expansion.", "The ground state's band edges weren't searched for again with spin–orbit coupling, so its gap with that may be too wide."]}, "run_times": {"this_property": ["HSE06 single point with band energies (54 atoms, 12 k-points, bands at 3 k-points): 4.3 min on 32 vCPUs (AMD EPYC).", "r²SCAN+rVV10 single point with independent-particle optics, 2 runs (54 atoms, 24 k-points): 51 s (1 k-point for the optics, 105 empty bands) and 19 min (186 empty bands) on 16 vCPUs (AMD EPYC).", "Together these used 7.6 vCPU-hours."]}}